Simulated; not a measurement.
{"formula": "Sc4CuGaO", "space_group": "Cmcm", "property": "electric field gradients and quadrupole couplings", "method": {"name": "r²SCAN", "program": "dft", "known_error": "In our tests on 74 crystals, 83 quadrupole couplings of various elements lay typically 10% from the measured ones, and within 25% four times in five, though small ones can be far off."}, "notes": ["The gradients are for atoms at rest. Vzz is the tensor's principal value of largest size. A coupling is the size of eQVzz/h, for the isotope's tabulated quadrupole moment Q (Stone, IAEA, INDC(NDS)-0833, 2021). A site's number counts its element's sites in the structure's order.", "The remaining notes are on the crystal's structure and ground state.", "r²SCAN binds monovalent Cu in oxides too weakly against divalent Cu and the metal, by about 0.1 eV for each Cu atom in our test against measurement. So it makes Cu₂O unstable against CuO and Cu, though the real one is stable.", "r²SCAN puts Cu's and Ag's filled d levels too high, so such a compound's gap is typically 0.6 to 1.1 eV too narrow, and can close."], "caution": "Some of these results are doubtful; see the notes after them.", "values": {"sites": {"Sc1": {"Vzz_1e21_V_per_m2": -1.45, "asymmetry": 0.96, "isotope": "45Sc", "quadrupole_coupling_size_MHz": 7.71, "highest_NQR_line_MHz": 1.49}, "Sc2": {"Vzz_1e21_V_per_m2": 1.26, "asymmetry": 0.31, "isotope": "45Sc", "quadrupole_coupling_size_MHz": 6.69, "highest_NQR_line_MHz": 1.42}, "Sc3": {"Vzz_1e21_V_per_m2": 3.04, "asymmetry": 0.32, "isotope": "45Sc", "quadrupole_coupling_size_MHz": 16.2, "highest_NQR_line_MHz": 3.43}, "Cu": {"Vzz_1e21_V_per_m2": 10.5, "asymmetry": 0.01, "Vzz_axis": "along b (towards a neighbouring Sc)", "isotope": "63Cu", "quadrupole_coupling_size_MHz": 55.6, "highest_NQR_line_MHz": 27.8}, "Ga": {"Vzz_1e21_V_per_m2": 0.97, "asymmetry": 0.26, "isotope": "69Ga", "quadrupole_coupling_size_MHz": 4.03, "highest_NQR_line_MHz": 2.04}, "O": {"Vzz_1e21_V_per_m2": 2.69, "asymmetry": 0.03, "isotope": "17O", "quadrupole_coupling_size_MHz": 1.66, "highest_NQR_line_MHz": 0.499}}}, "structure": {"cell": {"a": 6.096, "b": 13.363, "c": 6.093}, "sites": [["Sc", "4c", 0, 0.0649, 0.25], ["Sc", "4c", 0, 0.4216, 0.25], ["Sc", "8d", 0.25, 0.25, 0], ["Cu", "4c", 0, 0.876, 0.25], ["Ga", "4c", 0, 0.6212, 0.25], ["O", "4c", 0, 0.2513, 0.25]], "relaxed_in": "r²SCAN", "starting_structure": "a calculated one from the Alexandria database"}, "ground_state": {"method": "r²SCAN", "program": "dft", "energy_above_hull_meV_per_atom": 94, "magnetic_order": "none"}, "notes_on_the_results": {"notes": ["By Löwdin's projections, Cu's d orbitals hold 9.67 electrons, and dxy + dx²−y² − (dxz + dyz)/2 − dz² is +0.04, with z along the axis of Vzz. These counts move charge from anions to cations, so they compare only between sites with like neighbours, and to about 0.03 electron. A positive imbalance makes Vzz more positive, but uneven p orbitals, which aren't counted, often outweigh it.", "At Sc1, Sc2, Sc3, Ga and O, a coarser mesh of k-points may change the gradient by up to a quarter, or by 0.04 × 10²¹ V/m² where it is small.", "Where the asymmetry is near 1, Vzz's sign and axis say little."]}, "run_times": {"this_property": ["r²SCAN single point with electric field gradients, 2 runs (14 atoms): 16 s (864 k-points) and 17 s (420 k-points) on 16 vCPUs.", "r²SCAN single point (14 atoms, 420 k-points): 26 s on 16 vCPUs (Intel Xeon).", "Together these used 16 vCPU-minutes."]}}